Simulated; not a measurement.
{"formula": "BiAmV2O8", "space_group": "I-4m2", "property": "altermagnetism and spin splitting", "method": {"name": "r²SCAN", "program": "dft", "known_error": "Its classing of a given order agreed with a second analysis for all 137 antiferromagnets in our tests, so it is as sure as the calculated order and structure."}, "notes": ["These values belong to the calculated collinear order, which may well not be the real one, and another order would have others.", "The values leave out spin–orbit coupling.", "The remaining notes are on the crystal's structure and ground state.", "Nearly all the compounds of Am from which the hull is built are copies of like elements' compounds, so a missing competing phase is likelier than usual.", "A partly filled 5f shell has several states in r²SCAN, and a calculation can end in one that is up to 0.1 eV per atom above the lowest, with another gap and another ranking of the magnetic orders. In our tests against measurement, r²SCAN bound trivalent americium too weakly, by about 0.8 eV for each Am atom, and tetravalent by 0.4. So it can make americium divalent where it really isn't.", "The moments on americium are the spins alone, without the orbital moment. In trivalent americium, the usual kind, the orbital moment cancels the spin, so americium may really have no moment.", "r²SCAN puts the filled 5f levels of americium too high and the empty ones too low, so the real gap may be much wider than r²SCAN's, as it was by 1.5 to 2 eV in our tests of three dioxides.", "The ground state's two gaps alone don't show whether spin–orbit coupling has inverted the bands.", "With spin–orbit coupling a gap in r²SCAN is usually too narrow, unless the bands are inverted, so it needn't be nearer the real one than the gap without.", "r²SCAN can choose the wrong magnetic order, or give one to a crystal that really has none."], "values": {"is_altermagnet": false, "largest_spin_moment_within_a_sphere_μB": 5.43}, "structure": {"cell": {"a": 7.306, "c": 6.426}, "sites": [["Bi", "2a", 0, 0, 0], ["Am", "2c", 0, 0.5, 0.25], ["V", "2b", 0, 0, 0.5], ["V", "2d", 0, 0.5, 0.75], ["O", "8i", 0.1809, 0, 0.6702], ["O", "8i", 0.3196, 0, 0.0801]], "relaxed_in": "r²SCAN", "starting_structure": "a guess, made by putting other elements into another crystal's structure, with its cell estimated from like compounds, by learned potentials and a fit to DFT's volumes"}, "ground_state": {"method": "r²SCAN", "program": "dft", "energy_above_hull_meV_per_atom": 1, "magnetic_order": "antiferromagnetic"}, "notes_on_the_results": {"notes": ["In the calculated order, spins are opposed in half of the Am–Am pairs at 6.08 Å and in none at 6.43 Å. The real crystal's pattern can be another.", "It isn't an altermagnet, since a translation takes one spin's atoms to the other's, which makes the two spins' bands the same at every k-point. None of the orders that were searched is one."]}}